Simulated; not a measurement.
{"formula": "Zr3CrMn8", "space_group": "P1", "property": "plasma frequency and Fermi velocity", "method": {"name": "r²SCAN", "program": "The DFT code and BoltzTraP2 26.3.1", "known_error": "In our tests on 28 metals, its plasma frequencies missed the measured ones by 13% in the median and were mostly too high, most of all in the magnets Fe and FeSn, at 1.7 and 2.6 times the measured."}, "notes": ["BoltzTraP2 interpolated the bands from 547 irreducible k-points. The sums over the Fermi surface are at 300 K, without spin–orbit coupling. The plasma frequency is Drude's, unscreened. All electrons are taken to have one mean free path λ, which isn't calculated. Correlations that make electrons heavier are left out.", "These are the figures of the magnetic order that is given, and can change much with that order.", "The remaining notes are on the crystal's structure and ground state.", "r²SCAN puts the magnetic metals Cr, Fe and Co too low in energy beside many of their compounds, so one that has been made can seem unstable, most of all where that element is among its competing phases.", "r²SCAN can give a metal moments that are too large, or that the real one lacks, and can choose the wrong order.", "r²SCAN's large moments on Mn made several metals' volumes over 5% too large in our tests."], "caution": "The crystal's structure or ground state is in some doubt; see the notes after the results.", "values": {"plasma_frequency_eV": 1.51, "rms_fermi_velocity_1e5_m_per_s": 1.49, "resistivity_times_mean_free_path_1e-16_ohm_m2": 34.8, "lowest_plasma_frequency_eV": 1.19, "highest_plasma_frequency_eV": 1.73, "resistivity_times_mean_free_path_along_best_axis_1e-16_ohm_m2": 27.7, "resistivity_times_mean_free_path_along_worst_axis_1e-16_ohm_m2": 50.0, "spin_polarisation_of_current_percent": 15}, "structure": {"cell": {"a": 5.105, "b": 5.184, "c": 8.918, "alpha": 73.41, "beta": 73.48, "gamma": 60.54}, "sites": [["Zr", "1a", 0, 0, 0], ["Zr", "1a", 0.1316, 0.1234, 0.6238], ["Zr", "1a", 0.6216, 0.6283, 0.1356], ["Cr", "1a", 0.5038, 0.496, 0.507], ["Mn", "1a", 0.0707, 0.5764, 0.3211], ["Mn", "1a", 0.0805, 0.0787, 0.3164], ["Mn", "1a", 0.0928, 0.5472, 0.8144], ["Mn", "1a", 0.3106, 0.3163, 0.066], ["Mn", "1a", 0.577, 0.0791, 0.3233], ["Mn", "1a", 0.5807, 0.054, 0.8121], ["Mn", "1a", 0.5884, 0.5541, 0.8066], ["Mn", "1a", 0.8218, 0.8121, 0.565]], "relaxed_in": "r²SCAN", "starting_structure": "a calculated one from the Alexandria database"}, "ground_state": {"method": "r²SCAN", "program": "dft", "energy_above_hull_meV_per_atom": 81, "magnetic_order": "ferrimagnetic", "kind_of_order_is_decided_in_this_method": false}, "notes_on_the_results": {"notes": ["The plasma frequency is 1.73 eV at 11° from a, 1.56 at 16° from the normal to the ac plane and 1.19 at 11° from the normal to the ab plane, with a root mean square of 1.51.", "The resistivity times λ is 27.7 × 10⁻¹⁶ Ω m² at 9° from a, 33.3 at 12° from the normal to the ac plane and 50.0 at 9° from the normal to the ab plane, with a harmonic mean of 34.8.", "The mean plasma frequency is 1.15 eV for the majority spin and 0.98 eV for the minority spin, which add in squares. In these sums the two spins have 0.38 and 0.26 states per eV and atom, with root-mean-square velocities of 1.47 and 1.51 × 10⁵ m/s. With one relaxation time, the current's spin polarisation is 15%, in favour of the majority spin.", "The remaining notes are on the crystal's structure and ground state.", "The crystal's relaxation began in space group R3m with 12 atoms in the primitive cell, and didn't keep that symmetry.", "The magnetic order is undecided, since the lowest states are too close to rank with confidence.", "Against the structure on which the magnetic orders were first compared, the lowest one's relaxation strains the crystal by up to 2.2% and shifts atoms by up to 0.12 Å."]}, "run_times": {"this_property": ["r²SCAN single point with band energies, 4 runs (12 atoms, 500 k-points, spin-polarised): from 2.8 min (bands at 226 k-points) to 3.7 min (bands at 320 k-points) on 16 vCPUs (Intel Xeon), summing to 13 min.", "BoltzTraP2, band interpolation and Boltzmann transport, 2 runs (12 atoms, 16 bands): 5 s (226 irreducible k-points) and 8 s (547 irreducible k-points) on 4 vCPUs (AMD EPYC).", "Together these used 3.4 vCPU-hours."]}}